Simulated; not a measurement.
{"formula": "NaCaVF6", "space_group": "P4_2nm", "property": "a calculation that gave no result", "of": {"calculation": "a core-hole calculation", "settings": {"element": "F", "functional": "r2scan+u"}}, "method": {"name": "a core-hole calculation in r²SCAN+U, for the crystal as relaxed in r²SCAN+U (U = 1 eV on V)", "program": "dft"}, "notes": ["The remaining notes are on the crystal's structure and ground state.", "In our tests on five chlorides and bromides, the gap in r²SCAN with a U was up to 1.5 eV too narrow. We have tested no fluoride, whose gap may be several eV too narrow.", "r²SCAN+U can choose the wrong magnetic order, or give one to a crystal that really has none."], "caution": "The crystal's structure or ground state is in some doubt; see the notes after the results.", "structure": {"cell": {"a": 4.98, "c": 10.007}, "sites": [["Na", "2a", 0, 0, 0], ["Ca", "2a", 0, 0, 0.3326], ["V", "2a", 0, 0, 0.6666], ["F", "4c", 0.1838, 0.1838, 0.5194], ["F", "4c", 0.1857, 0.1857, 0.8124], ["F", "4c", 0.2253, 0.2253, 0.1691]], "relaxed_in": "r²SCAN+U (U = 1 eV on V)", "starting_structure": "a calculated one from the Alexandria database"}, "ground_state": {"method": "r²SCAN+U", "program": "dft", "energy_above_hull_meV_per_atom": 21, "magnetic_order": "ferromagnetic", "kind_of_order_is_decided_in_this_method": false}, "notes_on_the_results": {"notes": ["The DFT code gave no binding energy, since with the hole the supercell's moments or occupations changed by more than it allows for a hole.", "The remaining notes are on the crystal's structure and ground state.", "The magnetic order is undecided, since the lowest states are too close to rank with confidence."]}, "run_times": {"this_calculation": ["r²SCAN+U single point (18 atoms, 32 k-points, spin-polarised): 12 s on 4 vCPUs (AMD EPYC).", "PBEsol+U DFPT permittivity and Born charges with their ground state (18 atoms, 64 k-points, 64-point k-mesh for the field's response in a reduced basis, spin-polarised): 1.8 min on 16 vCPUs (AMD EPYC).", "pydefect, image-charge correction: 2 s on 4 vCPUs (Intel Xeon).", "r²SCAN+U ΔSCF core-level binding energy from a ground state and a core-hole run, with its final state rejected (72 atoms, 8 k-points, spin-polarised): 4.4 min on 16 vCPUs (AMD EPYC).", "Together these used 99 vCPU-minutes."]}}